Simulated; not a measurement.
{"formula": "La2Al2Si", "space_group": "Cmcm", "property": "magnetic moments under pressure", "method": {"name": "r²SCAN, from cells of slightly less and more volume with the shape and atoms relaxed, at 0 K", "program": "dft", "known_error": "In our tests of r²SCAN on three strongly magnetic metals, the net moment's fall with pressure was within 12% of the measured one in two of them, but three times too small in YFe₂, and in 29 crystals whose d ln m/d ln V was 1 or more, another meta-GGA found no magnetic order in half, and typically differed by a factor of two in the rest."}, "notes": ["The remaining notes are on the crystal's structure and ground state.", "r²SCAN can give a metal moments that are too large, or that the real one lacks, and can choose the wrong order."], "caution": "The crystal's structure or ground state is in some doubt; see the notes after the results.", "values": {"log_moment_slope_with_log_volume": -0.06, "hydrostatic_bulk_modulus_GPa": 68.1}, "structure": {"cell": {"a": 4.138, "b": 27.021, "c": 4.576}, "sites": [["La", "4c", 0, 0.0754, 0.25], ["La", "4c", 0, 0.7055, 0.25], ["Al", "4c", 0, 0.3805, 0.25], ["Al", "4c", 0, 0.4764, 0.25], ["Si", "4c", 0, 0.8276, 0.25]], "relaxed_in": "r²SCAN", "starting_structure": "a calculated one, made by putting other elements into a structure from the Materials Project or the Crystallography Open Database and relaxing it with the learned potential PET-OMat"}, "ground_state": {"method": "r²SCAN", "program": "dft", "energy_above_hull_meV_per_atom": 3, "magnetic_order": "ferromagnetic", "kind_of_order_is_decided_in_this_method": false}, "notes_on_the_results": {"notes": ["With 2% less and more volume (steps of 0.02 in ln V), and the shape and atoms relaxed, in the same magnetic order, the pressure changes by +1.41 and −1.31 GPa, which is a bulk modulus of 68.1 GPa. Each 1% of volume changes a by 0.37%, b by 0.30% and c by 0.33%.", "The integral of the spin density's size, which is 0.13 μB per atom, changes by +0.11% when squeezed and by −0.15% when stretched, so d ln m/d ln V is −0.06. The net moment changes by +0.004 and −0.005 μB per formula unit.", "The remaining notes are on the crystal's structure and ground state.", "The magnetic order is undecided, since the lowest states are too close to rank with confidence."]}, "run_times": {"this_property": ["r²SCAN relaxation in a fixed cell, 6 runs (10 atoms, 432 k-points, spin-polarised): from 25 s (1 step) to 50 s (4 steps) on 16 vCPUs (AMD EPYC), summing to 3.9 min."]}}